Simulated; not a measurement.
{"formula": "MgI2", "space_group": "P-3m1", "property": "relaxed structure and ground state", "method": {"name": "SCAN", "program": "VASP 6.6.1", "in_general": "The crystal is relaxed with density functional theory in VASP, a plane-wave PAW code, using SCAN, a meta-GGA functional, with spin. DFT starts from a learned potential's guess (PET-MAD or PET-OMat) where that lies near the starting structure, and from the starting structure too where the guess goes far. A few collinear magnetic orders are tried wherever a moment survives, and the relaxation keeps the starting symmetry unless such an order lowers it. All this is at 0 K, for perfectly ordered crystals, without zero-point energy, spin–orbit coupling, a Hubbard U or long-range dispersion forces. VASP gives the energies, forces and stresses, and our own optimiser moves the atoms and the cell, with the stress corrected for the finite cutoff.", "caveats": ["Spin–orbit coupling, which is left out, may narrow this gap. In our tests on 207 iodides, pooled over methods from PBE and r²SCAN to hybrids and G₀W₀, it took 0.2 eV off the gap in the median, and up to 0.5."]}, "values": {"volume_Å3_per_atom": 35.67, "density_g_per_cm3": 4.32, "formation_energy_eV_per_atom": -1.178, "band_gap_eV": 4.18, "least_direct_gap_eV": 4.49, "magnetic_order": "none"}, "structure": {"cell": {"a": 4.173, "c": 7.094}, "sites": [["Mg", "1a", 0, 0, 0], ["I", "2d", "1/3", "2/3", 0.2343]], "relaxed_in": "SCAN", "starting_structure": "a measured one from the Crystallography Open Database", "before_relaxation": {"space_group": "P-3m1", "cell": {"a": 4.154, "c": 6.862}, "sites": [["Mg", "1a", 0, 0, 0], ["I", "2d", "1/3", "2/3", 0.2424]]}}, "measured": ["Measured at 150 K: a = 4.154 Å and c = 6.862 Å (Brogan et al., Acta Crystallographica C, 2003; COD 2013551). The relaxed volume is 4.3% larger. In the measured cell, the relaxed fractional coordinates put every atom within 0.06 Å of its measured place."], "notes_on_the_results": {"notes": ["Relaxed MgI₂: space group P-3m1, 3 atoms in the primitive cell, 35.67 Å³ per atom, 4.32 g/cm³", "Neighbours: Mg has 6 I at 2.93 Å [MgI₆ octahedron]. I has 3 Mg at 2.93 Å.", "The strongest bonds, judged by their lengths, form layers, and the shortest contact between those is I–I at 4.47 Å.", "Formation energy: −1.178 eV per atom, from hcp Mg (space group P6_3/mmc) and solid I₂ (space group Cmce).", "Magnetism: no moments survive from a start with parallel spins.", "Band gap (SCAN): 4.18 eV, indirect, from Γ to a point near k = (0, 0.48, 0.32). The least direct gap is 4.49 eV, at Γ. Spin–orbit coupling, which is left out, may narrow this gap. In our tests on 207 iodides, pooled over methods from PBE and r²SCAN to hybrids and G₀W₀, it took 0.2 eV off the gap in the median, and up to 0.5. Here k is in the reciprocal axes of the conventional cell."]}, "run_times": {"this_calculation": ["VASP, SCAN single point (3 atoms, 75 k-points, spin-polarised, light settings): 39 s on 4 vCPUs (AMD EPYC).", "The learned potential PET-OMat, finite-difference Hessian to precondition DFT's relaxation, 2 runs (3 atoms): 8 to 9 s each on 4 vCPUs.", "VASP, SCAN relaxation, 2 runs (3 atoms, 3 steps): 1.7 min (75 k-points) and 2.4 min (240 k-points) on 4 vCPUs (AMD EPYC).", "VASP, SCAN single point with band energies (3 atoms, 144 k-points, bands at 101 k-points): 3.0 min on 4 vCPUs (AMD EPYC).", "Together these used 32 vCPU-minutes."]}}